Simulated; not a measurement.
{"material": "amorphous SiO₂/largely crystalline HfO₂ with an oxide layer of 75% Sc and 25% V", "family": "dipole layers between amorphous silica and largely crystalline hafnia", "design": {"dopant": "V", "codopant": "Sc", "share": 75}, "added_cations_1e14_per_cm2": {"Sc": 5.44, "V": 1.81}, "method": "Learned potentials made this structure. NEP89 quenched the two films, and PET-MAD relaxed them, and then, with every mass set to 25 u, melted the middle of the stack at 5000 K, held it at 3200 K for 4.5 ps, cooled it to 1400 K in 9 ps and then to 100 K, and relaxed it. r²SCAN at 500 eV (PAW, Γ point, dipole correction) then relaxed it for up to 12 steps, towards 0.12 eV/Å. Atoms tagged 0 stayed where the potentials put them, and those tagged 2 moved as one body. The undoped stacks' and crystalline oxides' values were calculated beforehand in the DFT code, with the same PAW files. A threshold shift is the vacuum step of a blank, which is the same stack with a layer of HfO₂, less this stack's.", "check_against_measurements": "This method missed its check: for six elements, differences between mean shifts were 0.32 V off, where 0.25 was allowed and predicting no change gives 0.44. That supports a large change's direction, and not its size. The other quantities are unchecked. Measured with Sc alone, in other stacks: −0.05 V for a whole film of its oxide, with fixed charge taken out (Adachi et al., ECS Transactions 11(4), 157, 2007). No measured shift was compared for V.", "limits": "There is no silicon channel, gate metal or fixed charge, and the layer was put at the interface by hand. The potentials have no explicit long-range electrostatics. PET-MAD's energies favour large dipoles more than r²SCAN's do, so it probably exaggerates differences between layers. The slab's free faces can set its gap. The melt's height is fixed by an assumed volume for each oxide, which the added thickness mostly repeats.", "note": "This is one small glass. Its step scatters from glass to glass by 0.6 to 1.2 V, depending on the layer, so only the mean of many is a prediction. A state's shares are as the DFT code divides it among the atoms, and another division would give other shares.", "zero_of_the_shifts": "The blank only adds HfO₂ to HfO₂, which should shift nothing, yet its vacuum step lies 0.26 ± 0.05 V from that of the stack with no layer, for an unknown cause. So the zero of these shifts is unsure by about that much, and those from the blank were mostly more negative than the measured ones. This layer's mean shift is negative from the blank and positive from the stack with no layer, so the calculation doesn't show which way it moves a threshold.", "threshold_shift_of_all_cells_V": {"mean": -0.195, "standard_error": 0.083, "cells": 126, "mean_from_the_stack_with_no_layer": 0.074}, "left_out_of_the_mean_because": "the gap was under 0.2 eV", "r2SCAN": {"vacuum_step_hafnia_less_silica_eV": -2.894, "slab_gap_eV": 0.071, "highest_filled_state_shares": {"O": 0.94, "Si": 0.06, "Hf": 0.0, "V": 0.0, "Sc": 0.0}, "lowest_empty_state_shares": {"O": 0.28, "Si": 0.0, "Hf": 0.02, "V": 0.67, "Sc": 0.02}, "threshold_shift_V": 1.944, "largest_force_left_eV_per_angstrom": 0.184, "dopants": {"Sc": {"effective_coordination_number": 4.67, "oxygen_bond_angstrom": 2.066, "share_of_its_oxygens_on_Si": 0.21, "share_of_its_oxygens_on_Hf": 0.62}, "V": {"effective_coordination_number": 3.89, "oxygen_bond_angstrom": 1.71, "share_of_its_oxygens_on_Si": 0.25, "share_of_its_oxygens_on_Hf": 0.5}}, "Si_O_Si_bridges": 44, "oxygens_on_one_Si": 8, "O_O_bonds": 0}, "structure_from_the_learned_potentials": {"cell_angstrom": [10.5, 10.5, 29.0], "elements": "O O O O Si O O Si O O O Si O O Si O O Si O O O O O O O O O O Si O Si O Si O O Si O Si O O O O Si O Si O O Si O O Si Si Si O O Si O O O O O Si Si O Si Si O Si Si Si O O O O O O O O O O Hf Hf Hf Hf Hf O Hf O O Hf Hf O O O O O O O O Hf O O O Hf Hf O Hf O O Hf Hf O Hf O O Hf O O O O O O Hf O O Hf Hf Hf O O Hf Hf Hf O Hf O O O O O O O O O O V O O Sc O Sc O O Sc Sc O Sc V O O O O O O O Sc", "tags": "0100001010110000100011001011011001110111011010101010100011111110001101102121212122212111221212222211221212211112222121111221121121112222111112211111111111111111111111", "positions_angstrom": [[1.927, 1.31, 7.727], [9.246, 10.435, 11.5], [3.949, 4.829, 5.956], [0.362, 1.265, 5.606], [1.901, 1.433, 6.094], [4.692, 8.739, 5.472], [6.733, 5.071, 13.037], [2.369, 4.428, 6.086], [2.203, 2.17, 12.33], [0.579, 6.617, 7.53], [1.097, 6.884, 11.902], [5.549, 4.89, 11.96], [9.398, 4.539, 7.307], [5.057, 4.369, 8.157], [8.849, 8.543, 6.152], [2.846, 0.21, 5.58], [0.962, 9.488, 12.045], [0.757, 1.27, 8.844], [10.086, 7.746, 5.431], [2.122, 8.178, 5.951], [7.546, 8.887, 10.165], [8.761, 5.998, 14.598], [7.41, 8.107, 5.519], [7.438, 3.297, 8.532], [5.303, 2.285, 9.698], [5.612, 6.641, 6.766], [4.802, 7.776, 9.423], [2.795, 6.104, 10.11], [5.364, 5.053, 6.726], [10.102, 2.559, 12.283], [3.755, 2.352, 12.786], [6.166, 9.104, 7.59], [8.04, 3.655, 7.055], [1.388, 4.414, 11.762], [0.295, 5.277, 9.66], [8.564, 7.82, 9.31], [9.86, 1.13, 8.039], [10.486, 9.628, 10.771], [4.525, 1.188, 11.998], [0.889, 2.482, 9.926], [2.357, 2.89, 5.533], [7.423, 9.241, 12.969], [7.407, 5.115, 14.481], [6.804, 4.389, 6.245], [0.968, 2.858, 11.509], [1.598, 4.3, 7.542], [3.27, 8.314, 11.477], [5.981, 8.136, 6.282], [6.916, 0.734, 11.275], [1.528, 5.65, 5.331], [5.44, 1.044, 10.694], [9.491, 1.085, 6.452], [6.034, 3.646, 9.232], [8.904, 10.156, 6.0], [3.611, 9.394, 7.778], [0.962, 7.053, 6.013], [4.429, 3.8, 12.446], [9.975, 8.27, 10.1], [8.072, 6.344, 9.418], [0.874, 10.432, 9.714], [6.251, 4.443, 10.6], [7.694, 9.812, 11.481], [3.98, 7.118, 10.62], [8.875, 8.168, 7.726], [4.966, 9.235, 8.669], [0.256, 5.11, 8.045], [4.864, 6.323, 11.711], [1.367, 5.713, 10.789], [3.306, 9.262, 6.178], [1.902, 8.234, 12.301], [4.978, 10.306, 9.817], [8.444, 2.309, 6.232], [2.552, 6.463, 23.607], [6.036, 5.41, 20.051], [2.548, 1.214, 23.61], [1.054, 3.209, 18.729], [6.05, 8.903, 23.665], [2.621, 5.58, 19.895], [4.297, 1.253, 21.655], [4.098, 5.772, 17.725], [9.55, 5.092, 22.135], [4.3, 2.507, 23.239], [0.801, 7.755, 23.237], [9.671, 3.973, 18.285], [7.799, 7.756, 23.237], [1.149, 8.621, 19.109], [4.473, 6.619, 19.516], [9.587, 10.499, 19.999], [7.799, 1.256, 21.654], [0.8, 2.505, 23.238], [0.622, 1.383, 19.547], [2.551, 8.904, 23.669], [3.769, 6.35, 14.712], [0.802, 3.977, 21.849], [0.796, 1.255, 21.653], [2.55, 3.655, 23.667], [9.549, 6.46, 23.607], [7.797, 6.506, 21.652], [9.375, 2.542, 19.734], [9.744, 9.245, 18.126], [6.048, 6.462, 23.607], [9.55, 3.651, 23.66], [2.521, 0.439, 16.362], [2.552, 10.342, 22.14], [2.512, 9.487, 17.911], [6.05, 1.214, 23.61], [6.05, 5.092, 22.136], [0.707, 5.767, 17.921], [6.217, 2.501, 19.541], [7.799, 6.346, 19.47], [4.542, 1.503, 19.537], [7.8, 9.229, 21.849], [6.05, 10.342, 22.139], [9.551, 8.9, 23.66], [6.051, 3.654, 23.664], [7.787, 1.32, 19.474], [4.298, 6.504, 21.65], [8.225, 2.511, 17.507], [3.677, 2.877, 18.311], [6.068, 8.736, 16.142], [6.306, 7.461, 18.604], [4.3, 3.977, 21.85], [4.3, 7.754, 23.237], [9.534, 5.22, 20.01], [7.64, 0.894, 15.135], [7.8, 2.507, 23.238], [5.968, 9.392, 18.055], [2.473, 4.522, 18.03], [4.3, 9.227, 21.85], [2.52, 0.473, 19.685], [3.746, 2.004, 16.325], [9.78, 6.374, 16.274], [9.552, 10.342, 22.137], [0.804, 9.228, 21.851], [2.55, 5.092, 22.137], [7.8, 3.978, 21.848], [6.03, 10.458, 19.981], [4.058, 8.52, 18.894], [2.427, 3.62, 16.156], [9.233, 7.758, 19.384], [4.594, 0.42, 17.772], [9.55, 1.21, 23.61], [0.799, 6.503, 21.653], [3.226, 8.054, 16.492], [8.845, 8.159, 16.539], [7.379, 2.354, 15.976], [8.437, 5.554, 17.715], [0.182, 1.929, 14.809], [0.604, 6.797, 19.66], [10.105, 4.207, 16.274], [0.632, 0.155, 15.68], [7.812, 10.262, 18.047], [0.207, 0.583, 17.737], [0.849, 3.776, 14.902], [7.855, 9.242, 14.925], [1.098, 6.162, 15.23], [9.299, 1.235, 13.487], [2.471, 7.255, 15.155], [3.832, 2.078, 14.366], [0.796, 8.859, 16.686], [6.37, 5.602, 15.59], [9.673, 10.009, 14.464], [5.768, 2.508, 16.328], [7.854, 3.524, 14.776], [2.179, 8.415, 13.904], [5.136, 6.871, 16.26]]}, "structure_after_r2SCAN": {"cell_angstrom": [10.5, 10.5, 29.0], "elements": "O O O O Si O O Si O O O Si O O Si O O Si O O O O O O O O O O Si O Si O Si O O Si O Si O O O O Si O Si O O Si O O Si Si Si O O Si O O O O O Si Si O Si Si O Si Si Si O O O O O O O O O O Hf Hf Hf Hf Hf O Hf O O Hf Hf O O O O O O O O Hf O O O Hf Hf O Hf O O Hf Hf O Hf O O Hf O O O O O O Hf O O Hf Hf Hf O O Hf Hf Hf O Hf O O O O O O O O O O V O O Sc O Sc O O Sc Sc O Sc V O O O O O O O Sc", "tags": "0100001010110000100011001011011001110111011010101010100011111110001101102121212122212111221212222211221212211112222121111221121121112222111112211111111111111111111111", "positions_angstrom": [[1.927, 1.31, 7.727], [9.257, 10.393, 11.405], [3.949, 4.829, 5.956], [0.362, 1.265, 5.606], [1.901, 1.433, 6.094], [4.692, 8.739, 5.472], [6.878, 4.967, 12.897], [2.369, 4.428, 6.086], [2.249, 2.289, 12.678], [0.579, 6.617, 7.53], [1.078, 6.838, 11.855], [5.583, 4.798, 11.958], [9.398, 4.539, 7.307], [5.057, 4.369, 8.157], [8.849, 8.543, 6.152], [2.846, 0.21, 5.58], [1.004, 9.462, 11.935], [0.757, 1.27, 8.844], [10.086, 7.746, 5.431], [2.122, 8.178, 5.951], [7.528, 8.906, 10.042], [8.893, 5.653, 14.459], [7.41, 8.107, 5.519], [7.438, 3.297, 8.532], [5.35, 2.045, 9.29], [5.612, 6.641, 6.766], [4.769, 7.738, 9.37], [2.813, 6.035, 10.106], [5.364, 5.053, 6.726], [10.289, 2.475, 12.642], [3.886, 2.349, 12.832], [6.166, 9.104, 7.59], [8.04, 3.655, 7.055], [1.416, 4.364, 11.728], [0.288, 5.227, 9.656], [8.508, 7.733, 9.271], [9.86, 1.13, 8.039], [10.484, 9.543, 10.659], [4.415, 1.424, 11.665], [0.901, 2.321, 10.104], [2.357, 2.89, 5.533], [7.418, 9.203, 12.83], [7.524, 4.803, 14.346], [6.804, 4.389, 6.245], [1.025, 2.807, 11.65], [1.598, 4.3, 7.542], [3.316, 8.19, 11.535], [5.981, 8.136, 6.282], [6.893, 0.745, 11.2], [1.528, 5.65, 5.331], [5.447, 1.036, 10.523], [9.491, 1.085, 6.452], [5.993, 3.521, 9.147], [8.904, 10.156, 6.0], [3.611, 9.394, 7.778], [0.962, 7.053, 6.013], [4.459, 3.862, 12.709], [9.931, 8.17, 10.097], [7.989, 6.293, 9.429], [0.85, 10.339, 9.587], [6.082, 4.051, 10.648], [7.66, 9.805, 11.352], [4.016, 7.047, 10.583], [8.875, 8.168, 7.726], [4.966, 9.235, 8.669], [0.256, 5.11, 8.045], [4.98, 6.235, 11.591], [1.374, 5.656, 10.762], [3.306, 9.262, 6.178], [1.893, 8.169, 12.252], [4.939, 10.163, 9.927], [8.444, 2.309, 6.232], [2.75, 5.961, 23.375], [6.237, 4.899, 19.823], [2.746, 0.712, 23.378], [1.251, 2.65, 18.431], [6.248, 8.401, 23.434], [2.816, 5.022, 19.663], [4.495, 0.752, 21.424], [4.267, 5.27, 17.47], [9.749, 4.59, 21.904], [4.498, 2.005, 23.008], [0.999, 7.254, 23.006], [9.896, 3.488, 17.984], [7.997, 7.254, 23.005], [1.352, 8.024, 18.842], [4.659, 6.08, 19.268], [9.77, 10.003, 19.768], [7.997, 0.754, 21.423], [0.998, 2.003, 23.006], [0.825, 0.867, 19.314], [2.749, 8.402, 23.437], [3.852, 6.255, 14.368], [1.0, 3.475, 21.618], [0.994, 0.753, 21.422], [2.749, 3.153, 23.435], [9.747, 5.958, 23.376], [7.995, 6.004, 21.421], [9.6, 2.03, 19.466], [9.879, 8.717, 17.915], [6.246, 5.961, 23.376], [9.748, 3.15, 23.429], [2.751, -0.199, 16.069], [2.751, 9.84, 21.909], [2.692, 9.026, 17.785], [6.248, 0.712, 23.378], [6.248, 4.59, 21.905], [0.907, 5.202, 17.67], [6.403, 2.009, 19.324], [8.002, 5.835, 19.219], [4.731, 1.014, 19.333], [7.998, 8.727, 21.618], [6.248, 9.841, 21.908], [9.749, 8.398, 23.429], [6.249, 3.152, 23.432], [7.985, 0.855, 19.252], [4.496, 6.002, 21.419], [8.418, 2.059, 17.286], [3.84, 2.351, 18.104], [6.128, 8.336, 15.963], [6.504, 6.983, 18.432], [4.498, 3.475, 21.618], [4.498, 7.252, 23.006], [9.736, 4.699, 19.777], [7.869, 0.501, 14.95], [7.999, 2.005, 23.006], [6.152, 8.893, 17.897], [2.664, 3.986, 17.714], [4.498, 8.725, 21.619], [2.728, -0.072, 19.579], [3.893, 1.421, 16.134], [10.0, 5.998, 16.057], [9.75, 9.84, 21.906], [1.002, 8.726, 21.619], [2.749, 4.59, 21.905], [7.998, 3.477, 21.617], [6.232, 9.975, 19.776], [4.261, 8.007, 18.732], [2.582, 3.023, 15.903], [9.439, 7.241, 19.189], [4.705, -0.123, 17.627], [9.748, 0.708, 23.378], [0.997, 6.001, 21.421], [3.284, 7.521, 16.421], [8.86, 7.702, 16.401], [7.514, 1.946, 15.796], [8.662, 5.089, 17.479], [0.377, 1.139, 14.79], [0.819, 6.226, 19.417], [10.266, 3.728, 15.974], [0.95, -0.749, 15.22], [7.995, 9.813, 17.835], [0.686, -0.179, 17.594], [0.923, 3.002, 14.599], [7.895, 8.807, 14.752], [1.297, 5.716, 14.967], [9.435, 0.702, 13.444], [2.485, 6.945, 14.988], [4.229, 1.651, 14.229], [0.806, 8.045, 16.349], [6.477, 5.246, 15.464], [9.738, 9.385, 14.244], [5.939, 1.915, 16.27], [7.847, 3.182, 14.62], [2.064, 8.322, 13.892], [5.17, 6.502, 15.996]]}, "run_times": ["melt and quench of 2 cells with the learned potential PET-MAD, 64 runs (166 atoms): 2,687 to 6,491 s each on 4 vCPUs (AMD EPYC, Intel Xeon).", "r²SCAN relaxation, 128 runs (166 atoms): 112 to 1,077 s each on 16 vCPUs (AMD EPYC, Intel Xeon).", "HSE06 single point, 4 runs (166 atoms): 555 to 1,062 s each on 16 vCPUs (AMD EPYC, Intel Xeon)."]}